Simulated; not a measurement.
{"formula": "KTaV2O8", "space_group": "Pnma", "property": "orbital make-up of the electronic states", "method": {"name": "r²SCAN, with Löwdin's projections of the states", "program": "our DFT code", "known_error": "In our tests on 61 crystals, our DFT code and VASP agreed within 0.05 eV on a centre and 1 point on a share nine times in ten, but another choice of orbitals often changes a share by 10 to 60% of itself, and typically moves a centre by 0.1 eV, or by 0.3 for an early metal's d and 0.7 for a metal's p."}, "notes": ["Our DFT code projects the states on free atoms' orbitals, made orthogonal by Löwdin's method, and our own script averages over energy, so counts and shares are approximate.", "A shell's centre is the mean energy of the middle 80% of its filled states, over all its element's atoms, and its marks are the means around their 10% and 90% points. Its count includes its share of the bonds, so a formally empty shell has one too.", "What a shell has below the lowest energy that is counted, as in the 2s bands of N, O and F, is left out, so its count can be short.", "Energies are from the valence-band top, and states are counted down to −12 eV, or −17 for K 3p. A shell may have gaps between its marks, so its centre is a mean and needn't be a level. Weight in a distant band can pull a mark far out, and the centre too.", "The shares of the highest filled and the lowest empty state are means over any states that are degenerate with them. Those within 0.3 eV can differ, since a flatter band nearby can outweigh that state.", "The rest of the states lies in shells that aren't named, such as most elements' outer s, or in no orbital, as between the atoms. Most metals' empty p shells aren't projected on, so their neighbours' counts and shares take in part of that weight.", "These states are calculated without spin–orbit coupling, which would split Ta 5d.", "The remaining notes are on the crystal's structure and ground state.", "In a chromate or an alkali metal's vanadate, the gap in r²SCAN can be too wide, as four were by 15 to 23% in our tests."], "structure": {"cell": {"a": 15.111, "b": 5.583, "c": 8.632}, "sites": [["K", "4c", 0.1249, 0.25, 0.0498], ["Ta", "4c", 0.3786, 0.25, 0.1763], ["V", "4c", 0.2122, 0.25, 0.4766], ["V", "4c", 0.4765, 0.25, 0.7867], ["O", "4c", 0.1306, 0.25, 0.3578], ["O", "4c", 0.3109, 0.25, 0.3697], ["O", "4c", 0.3936, 0.25, 0.6698], ["O", "4c", 0.4429, 0.25, 0.9782], ["O", "8d", 0.0432, 0.0014, 0.759], ["O", "8d", 0.2044, 0.5075, 0.5905]], "relaxed_in": "r²SCAN", "starting_structure": "a calculated one from the Materials Project"}, "values": {"filled_shells": {"K 3p": {"electrons_per_atom": 6.0, "centre_eV": -10.97, "lower_mark_eV": -11.0, "upper_mark_eV": -10.9}, "Ta 5d": {"electrons_per_atom": 2.3, "centre_eV": -3.64, "lower_mark_eV": -4.7, "upper_mark_eV": -1.6}, "V 3d": {"electrons_per_atom": 2.9, "centre_eV": -2.87, "lower_mark_eV": -4.4, "upper_mark_eV": -1.4}, "O 2p": {"electrons_per_atom": 4.8, "centre_eV": -1.98, "lower_mark_eV": -4.1, "upper_mark_eV": -0.4}}, "shares_within_0.3_eV_of_the_valence_band_top_percent": {"O 2p": 98, "V 3d": 1, "the rest": 1}, "shares_within_0.3_eV_of_the_conduction_band_bottom_percent": {"V 3d": 58, "Ta 5d": 26, "O 2p": 14, "the rest": 3}, "shares_of_the_highest_filled_state_percent": {"O 2p": 98, "V 3d": 1, "the rest": 1}, "shares_of_the_lowest_empty_state_percent": {"V 3d": 58, "Ta 5d": 29, "O 2p": 11, "the rest": 2}}, "ground_state": {"method": "r²SCAN", "program": "our DFT code", "energy_above_hull_meV_per_atom": 0, "magnetic_order": "none"}, "notes_on_the_results": {"notes": ["The highest energy at which K 3p holds most of the states is −10.93 eV, and the next band begins 6.10 eV above that."]}, "run_times": {"this_property": ["Our DFT code, r²SCAN single point with density of states (48 atoms, 45 k-points, 280-point k-mesh for the density of states): 2.8 min on 16 vCPUs (Intel Xeon)."]}}